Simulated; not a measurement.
{"formula": "Ti2PtAuAl2", "space_group": "P-6m2", "property": "surface energy and work function", "of": {"face": "(0 0 0 1)", "terminations": ["Ti, with PtAl at 1.37 Å beneath it as cut", "AuAl, with Ti at 1.48 Å beneath it as cut"]}, "method": {"name": "r²SCAN on a slab", "program": "dft", "known_error": "In our r²SCAN tests on four faces of Fe and Ni, work functions were 0.25 to 1.0 eV too low, and Fe's mean surface energy matched measurement; other magnets' are untested."}, "notes": ["The slab was started in the crystal's magnetic order, and no other was tried at the face.", "The surface stress is rough: in our test on one face of a metal, it went from 0.8 to 1.9 N/m with the mesh and the thickness.", "The moments are sizes, for each element's outermost atoms, however deep those lie. Each is within a sphere whose radius is about 0.4 of its atom's shortest bond, so a change in that bond at the face changes the value by that alone.", "The slab's two sides differ, so its energy and stress are their means, and any pair of numbers is in the order of the terminations.", "The slab is bare and stoichiometric. A learned potential (PET-OMat) chose its cut and starting positions, from which r²SCAN relaxed it, with its middle held. A reconstruction may have been missed, and no other thickness was tried.", "The values leave out spin–orbit coupling.", "The remaining notes are on the crystal's structure and ground state.", "r²SCAN can give a metal moments that are too large, or that the real one lacks, and can choose the wrong order."], "caution": "Some of these results are doubtful; see the notes after them.", "values": {"mean_surface_energy_J_per_m2": 1.5, "work_function_eV": [3.26, 4.79], "mean_tensile_surface_stress_averaged_over_directions_N_per_m": 1.2, "outer_atoms_move_out_from_slab_middle_A": [{"Ti": -0.2}, {"Au": -0.12, "Al": -0.1}], "moment_within_spheres_of_topmost_atoms_μB": [{"Ti": 0.6}, {"Ti": 0.54}], "their_moment_within_spheres_in_the_crystal_μB": [{"Ti": 0.64}, {"Ti": 0.64}]}, "structure": {"cell": {"a": 4.394, "c": 5.697}, "sites": [["Ti", "2g", 0, 0, 0.2403], ["Pt", "1c", "1/3", "2/3", 0], ["Au", "1f", "2/3", "1/3", 0.5], ["Al", "1d", "1/3", "2/3", 0.5], ["Al", "1e", "2/3", "1/3", 0]], "relaxed_in": "r²SCAN", "starting_structure": "a calculated one from the Open Quantum Materials Database", "slab": {"atoms": 12, "thickness_A": 11.4, "surface_cell": {"a": 4.39, "b": 4.39, "gamma": 120.0}}}, "ground_state": {"method": "r²SCAN", "program": "dft", "energy_above_hull_meV_per_atom": 0, "magnetic_order": "ferromagnetic"}, "notes_on_the_results": {"notes": ["Those differ slightly, which adds to the error of any difference between the runs, and can by itself fail a check.", "The cut breaks 17.9 Ti–Al (2.94 Å), 17.9 Ti–Au (2.94 Å), 6.0 Au–Al (2.85 Å), 6.0 Pt–Al (2.85 Å) and 6.0 Ti–Ti (2.96 Å) bonds per nm², for the two new faces together."]}, "run_times": {"this_property": ["The learned potential PET-OMat, first guess at the structure, which DFT may not use (6 atoms): 11 s on 4 vCPUs (Intel Xeon).", "The learned potential PET-OMat, screening and relaxations of candidate slabs, 3 runs (at most 96 atoms): from 28 s (1 face) to 2.0 min (13 faces) on 16 vCPUs (AMD EPYC), summing to 3.1 min.", "r²SCAN relaxation in a fixed cell, 4 runs (spin-polarised, cell with vacuum): from 23 s (12 atoms, 81 k-points, 5 steps) to 4.3 min (36 atoms, 35 k-points, 6 steps) on 16 vCPUs (Intel Xeon), summing to 9.4 min.", "r²SCAN single point, 6 runs (spin-polarised): from 26 s (12 atoms, 169 k-points, cell with vacuum) to 10 min (36 atoms, 70 k-points, cell with vacuum) on 16 vCPUs (Intel Xeon), summing to 21 min.", "r²SCAN single point, 3 runs (6 atoms, spin-polarised): from 45 s (2,028 k-points) to 5.3 min (2,262 k-points) on 4 vCPUs (Intel Xeon), summing to 8.7 min.", "r²SCAN relaxation in a fixed cell (24 atoms, 45 k-points, spin-polarised, cell with vacuum, 6 steps): 13 min on 16 vCPUs (Intel Xeon).", "r²SCAN single point (30 atoms, 78 k-points, spin-polarised, cell with vacuum): 21 min on 16 vCPUs (Intel Xeon).", "Together these used 18 vCPU-hours.", "These runs were for 5 cuts of its faces together."]}}